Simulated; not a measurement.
{"material": "amorphous SiO₂/largely crystalline HfO₂ with an oxide layer of 75% Ga and 25% Ti", "family": "dipole layers between amorphous silica and largely crystalline hafnia", "design": {"dopant": "Ga", "codopant": "Ti", "share": 25}, "added_cations_1e14_per_cm2": {"Ga": 5.44, "Ti": 1.81}, "method": "Learned potentials made this structure. NEP89 quenched the two films, and PET-MAD relaxed them, and then, with every mass set to 25 u, melted the middle of the stack at 5000 K, held it at 3200 K for 4.5 ps, cooled it to 1400 K in 9 ps and then to 100 K, and relaxed it. r²SCAN at 500 eV (PAW, Γ point, dipole correction) then relaxed it for up to 12 steps, towards 0.12 eV/Å. Atoms tagged 0 stayed where the potentials put them, and those tagged 2 moved as one body. The undoped stacks' and crystalline oxides' values were calculated beforehand in the DFT code, with the same PAW files. A threshold shift is the vacuum step of a blank, which is the same stack with a layer of HfO₂, less this stack's.", "check_against_measurements": "This method missed its check: for six elements, differences between mean shifts were 0.32 V off, where 0.25 was allowed and predicting no change gives 0.44. That supports a large change's direction, and not its size. The other quantities are unchecked. No measured shift was compared for Ga. Measured with Ti alone, in other stacks: about +0.25 V for 1 nm of its oxide (Maeng et al., Applied Physics Letters 96, 082905, 2010).", "limits": "There is no silicon channel, gate metal or fixed charge, and the layer was put at the interface by hand. The potentials have no explicit long-range electrostatics. PET-MAD's energies favour large dipoles more than r²SCAN's do, so it probably exaggerates differences between layers. The slab's free faces can set its gap. The melt's height is fixed by an assumed volume for each oxide, which the added thickness mostly repeats.", "note": "This is one small glass. Its step scatters from glass to glass by 0.6 to 1.2 V, depending on the layer, so only the mean of many is a prediction. A state's shares are as the DFT code divides it among the atoms, and another division would give other shares.", "zero_of_the_shifts": "The blank only adds HfO₂ to HfO₂, which should shift nothing, yet its vacuum step lies 0.26 ± 0.05 V from that of the stack with no layer, for an unknown cause. So the zero of these shifts is unsure by about that much, and those from the blank were mostly more negative than the measured ones.", "threshold_shift_of_all_cells_V": {"mean": 0.077, "standard_error": 0.066, "cells": 128, "mean_from_the_stack_with_no_layer": 0.342}, "r2SCAN": {"vacuum_step_hafnia_less_silica_eV": -0.566, "slab_gap_eV": 3.0, "highest_filled_state_shares": {"O": 0.95, "Si": 0.0, "Hf": 0.05, "Ga": 0.0, "Ti": 0.0}, "lowest_empty_state_shares": {"O": 0.53, "Si": 0.12, "Hf": 0.0, "Ga": 0.35, "Ti": 0.0}, "threshold_shift_V": -1.292, "largest_force_left_eV_per_angstrom": 0.102, "dopants": {"Ga": {"effective_coordination_number": 3.82, "oxygen_bond_angstrom": 1.853, "share_of_its_oxygens_on_Si": 0.71, "share_of_its_oxygens_on_Hf": 0.29}, "Ti": {"effective_coordination_number": 4.9, "oxygen_bond_angstrom": 1.917, "share_of_its_oxygens_on_Si": 0.18, "share_of_its_oxygens_on_Hf": 0.82}}, "Si_O_Si_bridges": 41, "oxygens_on_one_Si": 14, "O_O_bonds": 0}, "structure_from_the_learned_potentials": {"cell_angstrom": [10.5, 10.5, 29.0], "elements": "O O Si O Si O O O O O Si Si O O O O O O O Si O O Si O O O O O Si O O O O Si O Si O Si O O Si O O O Si O O O Si O Si Si Si Si Si O O O O O O O O O Si Si Si Si O Si O Si Hf O O O Hf Hf O O O O O O Hf Hf O O O O O O O O O O O O O O O Hf Hf O O Hf Hf O O Hf Hf O O O Hf O O Hf Hf Hf O Hf O O O O O Hf O O Hf Hf O Hf O O O O Hf Hf O O Hf Hf O O O O Ga O Ti Ga O Ga O O O Ga O O O O Ga Ti Ga", "tags": "000100110111100000111011001101010000010101100100101111111100111110000000112212212121222121111221222222112111122221221122112121122211211112121112111111111111111111111", "positions_angstrom": [[3.497, 2.172, 6.427], [4.709, 10.22, 8.754], [0.591, 2.062, 8.789], [7.447, 2.56, 9.443], [2.102, 1.363, 6.437], [1.678, 7.81, 5.329], [0.782, 2.29, 10.381], [2.928, 3.794, 10.831], [9.574, 1.588, 8.445], [8.516, 0.941, 13.715], [6.819, 3.97, 9.877], [8.305, 3.961, 12.429], [5.485, 3.745, 10.777], [1.025, 2.388, 5.771], [9.637, 4.157, 6.52], [4.038, 8.484, 5.981], [7.383, 0.137, 8.396], [5.687, 0.768, 6.587], [4.678, 8.488, 10.994], [4.216, 4.608, 11.288], [9.824, 6.317, 10.555], [10.448, 8.305, 9.062], [4.832, 0.955, 9.789], [7.835, 4.561, 10.998], [1.365, 6.654, 7.709], [8.922, 6.267, 8.14], [7.9, 8.122, 9.869], [2.339, 7.814, 9.992], [2.509, 8.99, 6.087], [8.22, 8.825, 12.623], [2.26, 10.498, 5.562], [3.506, 1.088, 10.663], [4.19, 7.248, 8.357], [8.236, 1.189, 9.264], [9.948, 6.637, 5.794], [6.011, 10.142, 7.728], [7.526, 5.428, 6.1], [3.918, 7.452, 9.956], [5.747, 3.474, 6.501], [0.16, 7.631, 13.004], [4.978, 2.168, 7.041], [7.13, 3.614, 13.469], [9.293, 2.686, 12.101], [4.911, 2.234, 8.684], [9.001, 5.64, 6.648], [3.701, 7.479, 13.297], [5.216, 6.1, 6.462], [1.629, 1.094, 7.985], [1.584, 3.187, 11.513], [0.963, 3.523, 8.148], [4.305, 8.778, 12.6], [9.231, 7.255, 9.418], [9.935, 9.028, 13.221], [3.366, 1.089, 12.29], [7.058, 8.205, 13.674], [4.255, 6.037, 10.616], [4.41, 4.724, 12.939], [2.063, 2.029, 12.592], [6.573, 4.87, 8.554], [2.074, 9.091, 7.639], [8.064, 2.185, 16.316], [6.081, 0.421, 10.742], [0.904, 4.46, 12.209], [3.288, 10.024, 12.749], [9.238, 1.067, 12.287], [6.244, 4.941, 6.947], [4.938, 7.596, 6.989], [1.471, 7.997, 8.635], [6.199, 8.6, 7.261], [1.042, 6.544, 6.11], [1.518, 5.007, 5.827], [0.704, 3.779, 6.546], [9.886, 9.036, 19.564], [4.486, 2.451, 19.926], [6.265, 6.474, 21.856], [9.765, 3.951, 21.666], [6.124, 3.668, 19.64], [8.014, 5.359, 22.148], [8.01, 9.238, 23.602], [8.066, 10.284, 19.874], [6.265, 3.95, 21.664], [7.892, 5.118, 19.976], [2.764, 6.474, 21.858], [9.764, 7.152, 17.287], [4.514, 5.36, 22.148], [1.013, 0.112, 22.134], [8.018, 6.799, 23.668], [7.831, 2.563, 19.695], [9.764, 1.231, 21.848], [6.222, 4.814, 17.967], [0.897, 7.702, 19.736], [9.693, 1.646, 18.451], [4.498, 5.092, 19.904], [4.512, 9.239, 23.606], [4.514, 6.798, 23.671], [1.095, 5.059, 20.047], [6.261, 9.202, 21.652], [4.512, 3.985, 23.617], [9.764, 6.477, 21.846], [4.512, 1.543, 23.663], [9.764, 9.205, 21.65], [6.265, 7.949, 23.239], [4.398, 6.347, 17.983], [4.391, 10.35, 20.063], [2.764, 9.2, 21.652], [8.03, 6.143, 18.198], [9.744, 3.416, 19.588], [1.092, 2.546, 19.611], [0.341, 1.334, 16.112], [1.013, 5.359, 22.147], [9.764, 7.947, 23.233], [1.015, 3.986, 23.619], [1.014, 1.543, 23.665], [2.666, 4.976, 17.972], [2.764, 7.948, 23.239], [2.763, 1.226, 21.847], [9.808, 4.829, 18.185], [6.606, 3.561, 16.406], [9.764, 2.693, 23.246], [6.264, 2.692, 23.244], [6.325, 7.327, 17.969], [1.148, 1.028, 18.087], [8.013, 3.985, 23.62], [0.177, 9.614, 17.781], [2.762, 3.95, 21.663], [4.499, 7.832, 19.575], [2.639, 7.453, 17.926], [4.512, 0.11, 22.132], [1.009, 6.798, 23.668], [6.264, 1.226, 21.85], [7.725, 1.056, 18.226], [2.794, 3.656, 19.507], [8.014, 1.543, 23.667], [2.739, 8.889, 19.469], [2.959, 2.175, 17.999], [10.36, 10.357, 12.347], [1.052, 10.356, 19.995], [1.012, 9.238, 23.605], [1.014, 6.178, 18.37], [8.014, 0.113, 22.133], [5.982, 2.264, 17.932], [6.014, 10.298, 18.162], [6.316, 8.785, 19.444], [2.764, 2.692, 23.242], [5.785, 9.132, 13.303], [6.484, 6.637, 13.513], [2.942, 10.28, 18.035], [8.421, 10.21, 16.678], [5.343, 3.164, 13.563], [8.591, 0.536, 10.772], [9.241, 0.94, 15.506], [9.628, 8.767, 16.437], [7.853, 5.186, 16.124], [7.99, 5.993, 14.572], [9.055, 5.231, 13.223], [10.068, 9.49, 14.772], [4.708, 1.666, 12.917], [4.623, 6.213, 14.199], [7.995, 7.869, 14.973], [8.25, 7.792, 19.452], [5.084, 3.33, 15.311], [4.618, 6.175, 15.966], [7.296, 9.508, 10.842], [4.391, 1.008, 18.596], [10.496, 6.024, 12.158]]}, "structure_after_r2SCAN": {"cell_angstrom": [10.5, 10.5, 29.0], "elements": "O O Si O Si O O O O O Si Si O O O O O O O Si O O Si O O O O O Si O O O O Si O Si O Si O O Si O O O Si O O O Si O Si Si Si Si Si O O O O O O O O O Si Si Si Si O Si O Si Hf O O O Hf Hf O O O O O O Hf Hf O O O O O O O O O O O O O O O Hf Hf O O Hf Hf O O Hf Hf O O O Hf O O Hf Hf Hf O Hf O O O O O Hf O O Hf Hf O Hf O O O O Hf Hf O O Hf Hf O O O O Ga O Ti Ga O Ga O O O Ga O O O O Ga Ti Ga", "tags": "000100110111100000111011001101010000010101100100101111111100111110000000112212212121222121111221222222112111122221221122112121122211211112121112111111111111111111111", "positions_angstrom": [[3.497, 2.172, 6.427], [4.709, 10.22, 8.754], [0.591, 2.062, 8.789], [7.429, 2.546, 9.435], [2.102, 1.363, 6.437], [1.678, 7.81, 5.329], [0.714, 2.261, 10.381], [2.82, 3.78, 10.72], [9.574, 1.588, 8.445], [8.213, 0.804, 13.622], [6.778, 3.944, 9.865], [8.2, 3.872, 12.428], [5.419, 3.706, 10.731], [1.025, 2.388, 5.771], [9.637, 4.157, 6.52], [4.038, 8.484, 5.981], [7.383, 0.137, 8.396], [5.687, 0.768, 6.587], [4.684, 8.446, 10.997], [4.122, 4.564, 11.189], [9.757, 6.293, 10.548], [10.448, 8.305, 9.062], [4.807, 0.952, 9.787], [7.781, 4.513, 11.001], [1.365, 6.654, 7.709], [8.922, 6.267, 8.14], [7.881, 8.134, 9.823], [2.338, 7.818, 9.988], [2.509, 8.99, 6.087], [8.012, 8.689, 12.585], [2.26, 10.498, 5.562], [3.438, 1.059, 10.598], [4.19, 7.248, 8.357], [8.236, 1.189, 9.264], [9.948, 6.637, 5.794], [6.011, 10.142, 7.728], [7.526, 5.428, 6.1], [3.907, 7.436, 9.947], [5.747, 3.474, 6.501], [0.014, 7.567, 12.969], [4.978, 2.168, 7.041], [6.965, 3.565, 13.411], [9.196, 2.6, 12.145], [4.911, 2.234, 8.684], [9.001, 5.64, 6.648], [3.488, 7.39, 13.156], [5.216, 6.1, 6.462], [1.629, 1.094, 7.985], [1.523, 3.165, 11.493], [0.963, 3.523, 8.148], [4.17, 8.708, 12.582], [9.216, 7.262, 9.412], [9.729, 8.921, 13.197], [3.285, 1.018, 12.227], [6.849, 8.037, 13.633], [4.225, 5.997, 10.547], [4.225, 4.633, 12.832], [2.031, 2.013, 12.553], [6.573, 4.87, 8.554], [2.074, 9.091, 7.639], [7.606, 1.908, 16.224], [6.038, 0.408, 10.745], [0.818, 4.415, 12.196], [3.151, 9.956, 12.659], [9.085, 0.982, 12.297], [6.244, 4.941, 6.947], [4.938, 7.596, 6.989], [1.471, 7.997, 8.635], [6.199, 8.6, 7.261], [1.042, 6.544, 6.11], [1.518, 5.007, 5.827], [0.704, 3.779, 6.546], [9.354, 8.685, 19.434], [3.964, 2.071, 19.794], [5.724, 6.074, 21.72], [9.224, 3.551, 21.53], [5.589, 3.314, 19.508], [7.474, 4.959, 22.012], [7.47, 8.838, 23.466], [7.515, 9.921, 19.728], [5.724, 3.55, 21.528], [7.351, 4.745, 19.851], [2.224, 6.074, 21.722], [9.26, 6.82, 17.176], [3.973, 4.96, 22.012], [0.472, -0.289, 21.998], [7.477, 6.399, 23.532], [7.292, 2.206, 19.548], [9.223, 0.831, 21.712], [5.685, 4.513, 17.859], [0.342, 7.332, 19.602], [9.168, 1.263, 18.347], [3.956, 4.715, 19.774], [3.971, 8.839, 23.47], [3.974, 6.398, 23.535], [0.558, 4.672, 19.898], [5.721, 8.802, 21.516], [3.972, 3.585, 23.481], [9.224, 6.077, 21.71], [3.971, 1.143, 23.527], [9.224, 8.805, 21.514], [5.724, 7.549, 23.103], [3.87, 6.028, 17.882], [3.887, 9.956, 19.919], [2.224, 8.8, 21.516], [7.507, 5.822, 18.11], [9.217, 3.046, 19.46], [0.571, 2.176, 19.483], [-0.083, 1.117, 16.037], [0.472, 4.959, 22.011], [9.224, 7.547, 23.097], [0.474, 3.585, 23.483], [0.473, 1.143, 23.529], [2.148, 4.632, 17.832], [2.224, 7.548, 23.103], [2.223, 0.826, 21.711], [9.264, 4.463, 18.059], [6.153, 3.28, 16.332], [9.224, 2.293, 23.11], [5.723, 2.292, 23.108], [5.805, 7.014, 17.857], [0.642, 0.688, 17.982], [7.472, 3.585, 23.484], [-0.334, 9.276, 17.659], [2.222, 3.55, 21.527], [3.958, 7.466, 19.44], [2.093, 7.112, 17.803], [3.972, -0.29, 21.996], [0.469, 6.398, 23.532], [5.723, 0.826, 21.714], [7.19, 0.712, 18.092], [2.265, 3.302, 19.364], [7.473, 1.143, 23.531], [2.186, 8.521, 19.342], [2.448, 1.836, 17.857], [10.2, 10.276, 12.392], [0.525, 9.976, 19.872], [0.472, 8.838, 23.469], [0.478, 5.819, 18.237], [7.473, -0.287, 21.997], [5.456, 1.94, 17.768], [5.482, 9.961, 18.014], [5.769, 8.457, 19.321], [2.223, 2.292, 23.106], [5.59, 9.02, 13.394], [6.237, 6.496, 13.431], [2.417, 9.931, 17.925], [7.919, 9.916, 16.534], [5.182, 3.09, 13.435], [8.538, 0.49, 10.749], [8.821, 0.699, 15.46], [9.122, 8.454, 16.32], [7.351, 4.937, 16.042], [7.667, 5.737, 14.518], [8.925, 5.128, 13.244], [9.714, 9.319, 14.752], [4.66, 1.534, 12.83], [4.316, 6.097, 14.11], [7.759, 7.621, 14.926], [7.723, 7.443, 19.346], [4.705, 3.226, 15.135], [4.124, 5.999, 15.848], [7.217, 9.474, 10.815], [3.867, 0.656, 18.469], [10.358, 5.948, 12.172]]}, "run_times": ["melt and quench of 2 cells with the learned potential PET-MAD, 64 runs (165 atoms): 2,139 to 5,651 s each on 4 vCPUs (AMD EPYC, Intel Xeon).", "r²SCAN relaxation, 128 runs (165 atoms): 107 to 778 s each on 16 vCPUs (AMD EPYC, Intel Xeon).", "HSE06 single point, 4 runs (165 atoms): 545 to 797 s each on 16 vCPUs (AMD EPYC)."]}